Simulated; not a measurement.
{"formula": "C4H12Cl3N4O2Rh", "space_group": "P-1", "property": "Bader charges", "method": {"name": "r²SCAN+rVV10, with Bader's analysis of the density", "program": "our DFT code", "known_error": "In our tests on over 100 crystals, our DFT code's and VASP's mean charges of an element differed by 0.01 e in the median, and by about 0.3 e at most, in perchlorates, where our DFT code's match a calculation with all the electrons."}, "notes": ["Sites are numbered by element in the order of the structure's list, and are given only where an element's atoms differ by 0.05 e or more.", "A Bader charge is not an oxidation state: in a salt it's usually smaller, and in an alloy it also counts how the atoms share the space.", "Our own script averages the atoms' charges, and gives any maximum of the density on a bond between two like atoms of a non-metal or metalloid to those atoms.", "The remaining notes are on the crystal's structure and ground state.", "In a crystal of molecules, the gap in r²SCAN+rVV10 was typically 35 to 45% narrower than by G₀W₀ in our tests."], "structure": {"cell": {"a": 8.354, "b": 8.392, "c": 8.566, "alpha": 87.77, "beta": 79.98, "gamma": 81.58}, "sites": [["Rh", "1a", 0, 0, 0], ["Rh", "1g", 0, 0.5, 0.5], ["C", "2i", 0.2702, 0.4025, 0.6552], ["C", "2i", 0.3314, 0.8676, 0.903], ["C", "2i", 0.413, 0.3155, 0.7181], ["C", "2i", 0.496, 0.8065, 0.8146], ["O", "2i", 0.2485, 0.5612, 0.6814], ["O", "2i", 0.3198, 0.8458, 0.0598], ["N", "2i", 0.1036, 0.6465, 0.6238], ["N", "2i", 0.1511, 0.8883, 0.1442], ["N", "2i", 0.1731, 0.3426, 0.5815], ["N", "2i", 0.207, 0.934, 0.8445], ["H", "2i", 0.0281, 0.6875, 0.7279], ["H", "2i", 0.1234, 0.7765, 0.1865], ["H", "2i", 0.1486, 0.743, 0.5607], ["H", "2i", 0.1687, 0.9507, 0.2403], ["H", "2i", 0.199, 0.2216, 0.5583], ["H", "2i", 0.224, 0.9476, 0.7231], ["H", "2i", 0.3887, 0.322, 0.8473], ["H", "2i", 0.4076, 0.1532, 0.1321], ["H", "2i", 0.4349, 0.1901, 0.6823], ["H", "2i", 0.4931, 0.1531, 0.3086], ["H", "2i", 0.523, 0.3709, 0.6746], ["H", "2i", 0.5152, 0.675, 0.8197], ["Cl", "2i", 0.0927, 0.2442, 0.0353], ["Cl", "2i", 0.1949, 0.5362, 0.2747], ["Cl", "2i", 0.2402, 0.9724, 0.4729]], "relaxed_in": "r²SCAN+rVV10", "starting_structure": "a measured one from the Crystallography Open Database"}, "values": {"mean_charges_e": {"Rh": 1.18, "C": 0.66, "O": -0.81, "N": -0.94, "H": 0.28, "Cl": -0.62}, "charges_of_unlike_sites_e": {"C1": 1.34, "C2": 1.34, "C3": -0.01, "C4": -0.01, "N1": -0.59, "N2": -0.59, "N3": -1.29, "N4": -1.29, "H1": 0.48, "H2": 0.48, "H3": 0.48, "H4": 0.48, "H5": 0.48, "H6": 0.48, "H7": 0.09, "H8": 0.09, "H9": 0.08, "H10": 0.09, "H11": 0.09, "H12": 0.09, "Cl1": -0.55, "Cl2": -0.55, "Cl3": -0.76}, "mean_basin_volumes_Å3": {"Rh": 12.8, "C": 8.5, "O": 14.5, "N": 12.9, "H": 4.8, "Cl": 32.9}}, "ground_state": {"method": "r²SCAN+rVV10", "program": "our DFT code", "energy_above_hull_meV_per_atom": 253, "magnetic_order": "none"}, "notes_on_the_results": {"notes": ["The basins leave out 3% of the cell, where the density is under 0.001 electrons per bohr³."]}, "run_times": {"this_property": ["Our DFT code, r²SCAN+rVV10 single point with Bader charges (52 atoms, 80 k-points): 36 s on 16 vCPUs (AMD EPYC)."]}}